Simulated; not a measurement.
{"formula": "HgSnS", "space_group": "P3m1", "property": "lattice thermal conductivity", "of": {"temperature_K": 300}, "method": {"name": "harmonic phonons by finite displacements in r²SCAN+rVV10", "program": "Our DFT code for the forces and phonopy 4.13 for the interpolation, with our own scripts for the force constants and sums", "known_error": "In our tests of r²SCAN, 11 of 136 crystals with a measured structure had an imaginary mode, and in 7 crystals whose lowest mode was at 20i to 73i cm⁻¹, VASP's lay within 9 cm⁻¹ of it."}, "notes": ["The values leave out spin–orbit coupling."], "caution": "Some of these results are doubtful; see the notes after them.", "values": {"conductivity_W_per_m_K": null}, "structure": {"cell": {"a": 3.705, "c": 7.263}, "sites": [["Hg", "1a", 0, 0, 0], ["Sn", "1b", "1/3", "2/3", 0.4065], ["S", "1c", "2/3", "1/3", 0.6091]], "relaxed_in": "r²SCAN+rVV10", "starting_structure": "a calculated one from the Alexandria database"}, "ground_state": {"method": "r²SCAN+rVV10", "program": "our DFT code", "energy_above_hull_meV_per_atom": 133, "magnetic_order": "none"}, "notes_on_the_results": {"notes": ["No conductivity was calculated, since the Boltzmann equation needs every phonon to be real.", "There are imaginary modes at 5 of the 8 wavevectors that were calculated. The lowest calculated mode is 19i cm⁻¹ at K. It has 83% of its kinetic energy on Hg and 12% on Sn, and moves the atoms mostly perpendicular to c. Hg moves furthest. So the crystal would probably distort at 0 K, unless zero-point motion prevents it. Heat can make such a structure stable, which harmonic phonons can't show.", "The remaining notes are on the crystal's structure and ground state.", "Another structure of this formula, one from Alexandria in space group P2_1/m, lies 41 meV per atom below the crystal.", "In r²SCAN+rVV10, a gap as narrow as this crystal's is often half the real one, or less."]}, "run_times": {"this_property": ["Our DFT code, r²SCAN+rVV10 single point, 7 runs (3 atoms, 648 k-points): 20 to 28 s each on 4 vCPUs (AMD EPYC), summing to 2.7 min.", "Our DFT code, r²SCAN+rVV10 single point, 31 runs: from 10 s (6 atoms, 324 k-points) to 38 s (18 atoms, 108 k-points) on 16 vCPUs (AMD EPYC), summing to 11 min.", "Our DFT code, r²SCAN DFPT permittivity and Born charges with their ground state (3 atoms, 375 k-points, 882-point k-mesh for the density and further k-points of its own for the field's response): 45 s on 4 vCPUs (AMD EPYC).", "phonopy, phonon spectrum and thermal properties from given force constants (3 atoms): 2 s on 4 vCPUs (AMD EPYC).", "phonopy, phonon density of states from given force constants (3 atoms): 2 s on 4 vCPUs (AMD EPYC).", "Together these used 3.1 vCPU-hours."]}}